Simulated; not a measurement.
{"formula": "LiBa2Fe2N3", "space_group": "C2/c", "property": "dielectric response", "method": {"name": "r²SCAN finite displacements for the vibrations and the Born charges, by forces and Berry phases, and HSE06 perturbation theory for the electronic permittivity, at 0 K, in its magnetic order", "program": "dft", "known_error": "In our tests of this method on magnetic insulators in which HSE06 gave a value, most of them with a U, the electronic permittivity was typically 5% from the measured one (12 crystals, whose mean errors reached 10%), and the static one typically 7% (15, many measured at room temperature, whose mean errors reached 21%)."}, "notes": ["Perturbation theory here doesn't take r²SCAN with spin, so the electronic permittivity is HSE06's, on the same structure.", "The indices and the reflectance, at normal incidence, hold well below the gap and above the vibrations, and the polarisability is by Clausius and Mossotti's relation. A single permittivity is a mean over directions, and the single index and the reflectance follow from the mean electronic permittivity. The principal indices are listed lowest first, and the birefringence is their spread.", "Tensors have x along a and y in the plane of a and b, and a Born tensor is that of the atom at its site's listed position, with a row for each direction of the field. An element's sites are numbered in the structure's order.", "The listed frequencies are harmonic, at Γ and transverse, with each degenerate set given once. Stability away from Γ wasn't calculated.", "The remaining notes are on the crystal's structure and ground state.", "r²SCAN can choose the wrong magnetic order, or give one to a crystal that really has none."], "caution": "Some of these results are doubtful; see the notes after them.", "structure": {"cell": {"a": 6.877, "b": 11.785, "c": 6.779, "beta": 92.52}, "sites": [["Li", "4e", 0, 0.187, 0.25], ["Ba", "8f", 0.2461, 0.0689, 0.9018], ["Fe", "8f", 0.1347, 0.294, 0.6069], ["N", "4e", 0, 0.5991, 0.25], ["N", "8f", 0.1368, 0.1449, 0.5017]], "relaxed_in": "r²SCAN", "starting_structure": "a calculated one from the Materials Project"}, "values": {"static_permittivity": 16.9, "electronic_permittivity": 7.06, "ionic_permittivity": 9.85, "refractive_index": 2.66, "principal_refractive_indices": [2.442, 2.632, 2.879], "birefringence": 0.437, "reflectance_below_the_gap": 0.205, "electronic_polarisability_Å3_per_formula_unit": 21.9, "static_permittivity_tensor": [[18.1, 0, -2.4], [0, 16.9, 0], [-2.4, 0, 15.8]], "electronic_permittivity_tensor": [[7.33, 0, -1.14], [0, 6.93, 0], [-1.14, 0, 6.92]], "born_charges_e": [{"site": "Li", "mean": 1.09, "tensor": [[1.42, 0, 0.39], [0, 0.67, 0], [0.44, 0, 1.18]]}, {"site": "Ba", "mean": 2.85, "tensor": [[2.55, -0.46, 0.2], [-0.45, 3.44, -0.04], [0.1, -0.18, 2.58]]}, {"site": "Fe", "mean": 0.08, "tensor": [[0.08, -0.33, -1.42], [0.18, 0.72, 0.71], [-1.16, 0.7, -0.56]]}, {"site": "N1", "mean": -2.24, "tensor": [[-1.83, 0, 0.63], [0, -2.94, 0], [0.4, 0, -1.96]]}, {"site": "N2", "mean": -2.36, "tensor": [[-2.42, -0.27, 0.7], [-0.64, -3.02, -0.11], [0.63, -0.43, -1.63]]}], "infrared_active_frequencies_cm-1": [85, 87, 103, 115, 116, 157, 167, 177, 182, 231, 289, 298, 318, 364, 464, 471, 536, 553, 572, 589, 597], "permittivity_that_each_adds": [0.6, 0.1, 2.29, 2.25, 0.11, 1.78, 0.46, 0.01, 0.21, 0.27, 0.01, 0.02, 0.15, 0.05, 0.6, 0.01, 0.01, 0.09, 0.59, 0.11, 0.16], "other_optical_frequencies_cm-1": [76, 83, 94, 104, 113, 113, 147, 169, 179, 194, 206, 228, 276, 283, 285, 314, 331, 452, 458, 564, 569, 592, 614, 616], "highest_polar_longitudinal_frequency_cm-1": 647}, "ground_state": {"method": "r²SCAN", "program": "dft", "energy_above_hull_meV_per_atom": 0, "magnetic_order": "antiferromagnetic"}, "notes_on_the_results": {"notes": ["Of the 9.85 that the ions add to the mean permittivity, 2.29 comes from the vibration at 103 cm⁻¹ (kinetic energy 47% Fe, 40% Ba and 12% N), 2.25 from that at 115 cm⁻¹ (44% Fe, 39% Ba and 14% N) and 1.78 from that at 157 cm⁻¹ (56% Fe, 28% Ba and 16% N). The lowest vibration that adds 0.1 or more is at 85 cm⁻¹ (81% Ba and 13% Fe), and adds 0.60. The polar vibrations' mean frequency, weighted by what each adds and taken over inverse squares, is 128 cm⁻¹.", "The lowest optical vibration's kinetic energy is 99% Ba, and the highest one's 98% N.", "Where the gap without exact exchange is narrow or closed, as it is here, HSE06's electronic permittivity can be far off.", "Whether it has a gap depends on its magnetic state, since it is a metal in at least one other that was tried.", "The structure's symmetry forbids piezoelectricity.", "For comparison, the crystal was relaxed again and calculated wholly in PBEsol, with a U of 3.5 eV on Fe. Its volume there is 1.3% smaller. Its gap on the k-mesh is then 0.97 eV. That gives a mean electronic permittivity of 8.87 and a static one of 19.2, with the lowest vibration at 77 cm⁻¹. That relaxation, and any run in PBEsol with phonons or Berry phases, count in this record's times, but not in its values.", "The remaining notes are on the crystal's structure and ground state.", "Without a U, the gap in r²SCAN of a compound with moments on an open d shell can be several times too narrow."]}, "run_times": {"this_property": ["r²SCAN finite-difference Γ-point phonons with their ground state (16 atoms, 144 k-points, spin-polarised): 15 min on 16 vCPUs (AMD EPYC).", "r²SCAN single point with Berry-phase polarisation, 25 runs (16 atoms, 6×6×6 k-mesh, spin-polarised): 36 to 71 s each on 16 vCPUs, summing to 20 min.", "HSE06 single point (16 atoms, 32 k-points, spin-polarised): 68 s on 16 vCPUs (AMD EPYC).", "HSE06 DFPT permittivity and Born charges with their ground state (16 atoms, 32 k-points, further k-points of its own for the field's response, spin-polarised): 6.9 min on 32 vCPUs (AMD EPYC).", "PBEsol+U single point, 4 runs (16 atoms, spin-polarised): from 15 s (3×3×3 k-mesh, light settings) to 19 s (32 k-points) on 4 vCPUs (AMD EPYC), summing to 69 s.", "PBEsol+U single point, 2 runs (16 atoms, spin-polarised): 23 s (192 k-points) and 27 s (144 k-points) on 16 vCPUs (AMD EPYC).", "PBEsol+U search for the lowest filling of the orbitals, 2 runs (16 atoms, 12 k-points, spin-polarised, light settings): 13 to 14 s each on 4 vCPUs (AMD EPYC).", "PBEsol+U relaxation (16 atoms, 72 k-points, spin-polarised, 6 steps): 24 s on 16 vCPUs (AMD EPYC).", "PBEsol+U single point with band energies, 3 runs (16 atoms, 144 k-points, spin-polarised): from 23 s (bands at 17 k-points) to 51 s (bands at 151 k-points) on 16 vCPUs (AMD EPYC), summing to 1.7 min.", "PBEsol+U DFPT Γ-point phonons, permittivity and Born charges with their ground state (16 atoms, 96 k-points, further k-points of its own for the field's response, spin-polarised): 3.1 min on 16 vCPUs (AMD EPYC).", "Together these used 15 vCPU-hours."]}}